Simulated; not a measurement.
{"material": "amorphous B₆₉H₂₄N₇ at 2.274 g/cm³", "family": "covalent amorphous films", "design": {"base": "B", "second": "H", "second_percent": 24, "third": "N", "third_percent": 7, "fourth": null, "fourth_percent": 0, "packing": 99}, "nominal_atomic_percent": {"B": 69.0, "H": 24.0, "N": 7.0}, "method": "One cell of this glass, which learned potentials quenched from the melt and DFT then relaxed. One cell's values scatter about the glass's. Springs hindered gas molecules from forming while it was hot, and where there is Si they also hinder any O from bonding to C or H. The density is an input. So fast a quench leaves far more dangling bonds than a real film has, and the composition may really crystallise or unmix. VASP then calculated the cells in r²SCAN+rVV10 at one k-point, without spin. A cell counts as relaxed if no force is over 0.15 eV/Å. A learned potential proposes how the ions follow a strain or a field, and directions in which it slides are pinned. That can leave one cell's modulus a fifth too high. The moduli are Voigt's averages, an upper bound. Neighbours are counted within 0.4 Å of the sum of their covalent radii but not across four-membered rings, and their means are over the atoms other than hydrogen. The mean bond length averages each kind of bond's median, and leaves out bonds to hydrogen. The formation energy is from the elements' crystals and molecules, whose runs had their own cutoff and k-meshes, with no correction. The electrons' responses are plain r²SCAN's. The spectrum is of independent electrons on a finer mesh, with the empty bands raised by HSE06's shift. The index is at 633 nm, from ε∞ in a finite field, with that spectrum's dispersion. A defect's absorption can pull a cell's index below √ε∞.", "check_against_measurements": {"summary": "Against measurements on deposited films, at their measured densities, this method's mean error, and its root-mean-square error in a change, were: Young's modulus 15% high and 31% (9 cases, and 4 with no value); index 31% high and 76% (10 cases, and 7 with no value); dielectric constant κ 4% low and 23% (13 cases, and 1 with no value). Over amorphous materials of all sorts, they were 1% high and 2% for 50 bond lengths, and 1% high and 13% for 53 coordination numbers. The index did no better than predicting no change. No formation energy or thermal conductivity was compared.", "properties": {"Young's modulus": {"bar": "missed, with an error in a change of 31%, against a bar of 22% and 143% for predicting no change", "least_change_taken_as_resolved": "37%"}, "dielectric constant κ": {"bar": "missed, with an error in a change of 23%, against a bar of 15% and 40% for predicting no change", "least_change_taken_as_resolved": "27%"}, "mean bond length": {"bar": "missed, with an error in a change of 2.7% among films, against a bar of 2% and 22% for predicting no change", "least_change_taken_as_resolved": "4%"}, "mean coordination number": {"bar": "missed, with an error in a change of 13% (15% among films), against a bar of 10% and 69% for predicting no change", "least_change_taken_as_resolved": "17%"}}, "failed": {"refractive index": "an error in a change of 76%, against a bar of 3.5% and 18% for predicting no change"}}, "caution": "Some of these results are doubtful; see the notes after them.", "atoms_in_the_cell": {"B": 83, "H": 29, "N": 8}, "density_g_per_cm3": 2.274, "youngs_modulus_gpa": 313.67, "mean_coordination": 5.824, "mean_bond_length_angstrom": 1.77, "formation_energy_ev_per_atom": 0.035, "pressure_gpa": 8.684, "bulk_modulus_gpa": 176.344, "shear_modulus_gpa": 130.311, "hse06_gap_between_levels_at_gamma_ev": 0.47, "failures": ["It gave no response to a field. The electrons didn't reach self-consistency."], "structure_from_the_learned_potential": {"cubic_cell_side_angstrom": 9.119, "positions_angstrom": {"B": [[7.807, 6.211, 1.277], [9.069, 4.252, 3.563], [3.819, 1.078, 6.215], [7.909, 1.285, 8.308], [0.924, 5.145, 6.22], [8.689, 3.813, 9.05], [1.043, 6.793, 6.618], [3.995, 2.886, 0.536], [2.302, 1.388, 5.155], [9.076, 0.437, 7.191], [5.65, 2.89, 8.776], [4.571, 2.993, 6.14], [6.918, 5.536, 2.694], [3.15, 4.637, 4.553], [8.672, 1.989, 6.753], [5.764, 8.436, 5.346], [3.402, 2.026, 2.154], [5.492, 1.545, 6.197], [2.811, 4.809, 2.518], [0.413, 1.059, 5.639], [8.815, 5.584, 2.479], [2.328, 2.205, 3.618], [7.567, 3.196, 6.462], [4.858, 6.012, 0.729], [7.59, 5.115, 0.032], [3.534, 3.348, 3.447], [4.916, 1.323, 9.114], [3.756, 6.379, 2.092], [6.261, 4.424, 4.041], [4.63, 3.791, 4.709], [6.164, 1.034, 1.392], [6.587, 0.337, 9.07], [6.072, 6.314, 3.919], [2.64, 8.543, 8.358], [5.255, 3.123, 3.295], [7.255, 2.363, 2.055], [3.005, 3.627, 6.948], [1.296, 7.302, 8.203], [0.841, 2.975, 3.003], [0.796, 8.944, 8.501], [1.652, 2.943, 7.876], [6.116, 1.442, 7.866], [8.977, 5.176, 4.88], [9.0, 7.843, 7.426], [2.157, 2.389, 0.399], [0.134, 8.328, 5.74], [5.854, 1.577, 2.926], [7.945, 1.971, 5.128], [0.726, 3.052, 1.182], [2.644, 7.306, 7.017], [8.348, 2.67, 3.549], [4.62, 5.592, 4.763], [8.001, 8.042, 4.612], [3.597, 0.867, 7.969], [1.06, 4.519, 2.198], [4.244, 3.689, 1.996], [4.542, 0.871, 1.8], [1.682, 1.872, 2.055], [5.522, 6.797, 2.264], [8.982, 1.738, 2.186], [0.207, 0.109, 2.804], [0.098, 5.345, 0.763], [0.061, 3.636, 7.417], [8.31, 2.266, 0.585], [2.964, 3.901, 8.71], [4.616, 3.933, 7.652], [1.875, 7.639, 5.39], [1.93, 1.167, 8.308], [6.312, 5.31, 1.142], [3.675, 4.832, 0.865], [3.124, 6.08, 3.722], [1.832, 8.246, 3.252], [2.536, 1.93, 6.843], [7.717, 3.884, 4.766], [4.517, 6.991, 3.683], [1.364, 0.044, 4.698], [3.85, 8.629, 6.974], [6.92, 3.502, 0.617], [8.352, 4.689, 6.303], [6.008, 2.938, 7.086], [6.527, 0.956, 5.055], [3.219, 8.845, 5.302], [6.244, 3.992, 2.246]], "H": [[4.682, 5.921, 5.885], [3.088, 7.256, 1.681], [7.246, 5.523, 8.124], [1.12, 6.337, 3.996], [1.765, 3.522, 5.383], [3.339, 6.358, 7.137], [6.964, 6.704, 5.742], [1.875, 6.435, 0.877], [7.784, 7.369, 1.064], [7.676, 5.582, 6.676], [0.489, 7.484, 1.693], [7.414, 8.409, 2.651], [0.091, 6.57, 2.925], [8.581, 6.261, 4.67], [5.894, 8.436, 7.51], [6.513, 8.283, 8.91], [1.578, 8.695, 1.247], [6.32, 0.717, 3.758], [1.865, 5.421, 8.825], [4.212, 8.863, 1.749], [5.921, 7.84, 1.887], [4.951, 5.07, 7.613], [3.165, 8.191, 0.24], [7.966, 7.423, 7.794], [0.16, 9.099, 0.347], [4.527, 9.058, 3.69], [2.857, 8.74, 2.993], [5.252, 7.052, 6.942], [4.827, 6.846, 9.004]], "N": [[5.261, 8.06, 6.792], [1.251, 6.17, 0.108], [6.734, 7.272, 4.92], [8.154, 8.539, 3.331], [2.229, 4.355, 5.776], [1.957, 6.933, 4.059], [4.439, 8.351, 4.43], [1.044, 8.273, 1.988]]}}, "structure_relaxed_by_dft": {"cubic_cell_side_angstrom": 9.119, "positions_angstrom": {"B": [[7.79, 6.233, 1.292], [9.066, 4.288, 3.582], [3.812, 1.092, 6.207], [8.027, 1.284, 8.351], [0.925, 5.141, 6.211], [8.657, 3.82, 9.076], [1.016, 6.809, 6.582], [4.036, 2.995, 0.472], [2.296, 1.378, 5.12], [0.045, 0.481, 7.164], [5.634, 2.864, 8.813], [4.548, 2.915, 6.158], [6.966, 5.483, 2.732], [3.14, 4.595, 4.513], [8.716, 2.002, 6.748], [5.79, 8.344, 5.362], [3.397, 2.026, 2.101], [5.54, 1.525, 6.18], [2.785, 4.811, 2.537], [0.571, 1.164, 5.675], [8.822, 5.625, 2.479], [2.314, 2.204, 3.572], [7.59, 3.196, 6.541], [4.851, 6.092, 0.726], [7.553, 5.122, 0.061], [3.514, 3.33, 3.396], [4.896, 1.276, 0.012], [3.725, 6.37, 2.076], [6.229, 4.402, 4.075], [4.607, 3.72, 4.702], [6.164, 0.984, 1.376], [6.601, 0.335, 9.049], [6.079, 6.274, 3.93], [2.637, 8.535, 8.348], [5.259, 3.074, 3.288], [7.254, 2.365, 2.093], [2.987, 3.65, 6.945], [1.264, 7.335, 8.176], [0.823, 2.998, 2.994], [0.762, 8.958, 8.51], [1.611, 2.941, 7.879], [6.087, 1.416, 7.88], [8.909, 5.18, 4.879], [8.966, 7.91, 7.392], [2.163, 2.43, 0.41], [0.089, 8.401, 5.715], [5.825, 1.537, 2.897], [7.954, 1.99, 5.157], [0.703, 3.097, 1.184], [2.622, 7.358, 6.922], [8.345, 2.637, 3.577], [4.644, 5.519, 4.753], [7.825, 8.3, 4.665], [3.582, 0.846, 8.008], [1.047, 4.549, 2.201], [4.273, 3.708, 1.975], [4.531, 0.85, 1.772], [1.65, 1.871, 1.993], [5.599, 6.76, 2.229], [8.986, 1.767, 2.206], [0.28, 0.084, 2.881], [0.083, 5.371, 0.77], [0.025, 3.627, 7.45], [8.319, 2.27, 0.612], [2.946, 3.935, 8.692], [4.59, 3.909, 7.711], [1.794, 7.655, 5.354], [1.933, 1.183, 8.334], [6.279, 5.331, 1.191], [3.705, 4.875, 0.846], [3.131, 6.08, 3.692], [1.85, 8.193, 3.23], [2.515, 1.923, 6.84], [7.663, 3.86, 4.842], [4.537, 6.949, 3.68], [1.308, 0.046, 4.665], [3.879, 8.643, 6.987], [6.906, 3.48, 0.647], [8.348, 4.71, 6.331], [6.005, 2.925, 7.127], [6.624, 0.83, 5.104], [3.216, 8.817, 5.3], [6.255, 3.966, 2.273]], "H": [[4.69, 5.844, 5.877], [3.047, 7.24, 1.676], [7.244, 5.568, 8.152], [1.114, 6.306, 3.99], [1.745, 3.496, 5.367], [3.3, 6.389, 7.017], [7.054, 6.652, 5.708], [1.842, 6.49, 0.864], [7.79, 7.385, 1.046], [7.695, 5.612, 6.735], [0.489, 7.548, 1.636], [7.517, 8.322, 2.56], [0.061, 6.631, 2.913], [8.628, 6.298, 4.676], [5.902, 8.351, 7.54], [6.587, 8.278, 8.892], [1.642, 8.703, 1.238], [6.301, 0.726, 3.743], [1.857, 5.458, 8.817], [4.217, 8.83, 1.731], [5.978, 7.849, 1.98], [4.947, 5.043, 7.641], [3.136, 8.121, 0.219], [7.939, 7.487, 7.788], [0.123, 9.089, 0.371], [4.585, 9.025, 3.709], [2.858, 8.743, 3.038], [5.219, 6.999, 6.942], [4.828, 6.941, 9.014]], "N": [[5.265, 8.01, 6.807], [1.231, 6.199, 0.092], [6.732, 7.224, 4.919], [8.175, 8.555, 3.292], [2.208, 4.341, 5.737], [1.943, 6.909, 4.043], [4.467, 8.305, 4.435], [1.087, 8.286, 1.97]]}}, "notes_on_the_results": {"known_limit": "A later test found that the cells of amorphous B₆₉H₂₄N₇ at 2.274 g/cm³ (a packing of 99) have partly unmixed. On average, B is 89% of the atoms in a cell's richer half and 50% in the other, where a random mix would give about 76% and 62%. The means over the cells may therefore depend on their size, and needn't be a uniform film's. "}, "run_times": ["melt and quenches on learned NEPs in LAMMPS, and an anneal on PET-MAD-S 1.6, 6 runs (120 to 122 atoms): 6,726 to 7,407 s each on 4 vCPUs (AMD EPYC).", "r²SCAN+rVV10 relaxation in VASP, 6 runs (120 to 122 atoms): 599 to 1,085 s each on 16 vCPUs (AMD EPYC, Intel Xeon).", "r²SCAN response to a field in VASP, with no result, 2 runs: 1,529 to 2,334 s each on 16 vCPUs (AMD EPYC).", "r²SCAN+rVV10 elastic constants in VASP, 6 runs (120 to 122 atoms): 883 to 1,505 s each on 16 vCPUs (AMD EPYC).", "HSE06 levels in VASP, 4 runs (120 to 122 atoms): 39 to 93 s each on 16 vCPUs (AMD EPYC, Intel Xeon).", "r²SCAN optical spectrum in VASP, 4 runs (120 to 122 atoms): 169 to 318 s each on 16 vCPUs (AMD EPYC, Intel Xeon).", "r²SCAN response to a field in VASP, 2 runs (120 to 122 atoms): 695 to 881 s each on 16 vCPUs (AMD EPYC).", "r²SCAN+rVV10 force constants in VASP, with no result: 676 s on 16 vCPUs (AMD EPYC).", "r²SCAN+rVV10 force constants in VASP (122 atoms): 1,094 s on 16 vCPUs (Intel Xeon)."]}